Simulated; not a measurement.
{"formula": "Mg2PtGa2", "space_group": "C2/m", "property": "plasma frequency and Fermi velocity", "method": {"name": "r²SCAN", "program": "The DFT code and BoltzTraP2 26.3.1", "known_error": "In our tests on 28 metals, its plasma frequencies missed the measured ones by 13% in the median and were mostly too high, most of all in the magnets Fe and FeSn, at 1.7 and 2.6 times the measured."}, "notes": ["BoltzTraP2 interpolated the bands from 2378 irreducible k-points. The sums over the Fermi surface are at 300 K, without spin–orbit coupling. The plasma frequency is Drude's, unscreened. All electrons are taken to have one mean free path λ, which isn't calculated. Correlations that make electrons heavier are left out."], "values": {"plasma_frequency_eV": 5.79, "rms_fermi_velocity_1e5_m_per_s": 8.5, "resistivity_times_mean_free_path_1e-16_ohm_m2": 13.2, "lowest_plasma_frequency_eV": 4.4, "highest_plasma_frequency_eV": 6.7, "resistivity_times_mean_free_path_along_best_axis_1e-16_ohm_m2": 10.1, "resistivity_times_mean_free_path_along_worst_axis_1e-16_ohm_m2": 20.7}, "structure": {"cell": {"a": 9.684, "b": 4.047, "c": 10.249, "beta": 114.38}, "sites": [["Mg", "4i", 0.008, 0, 0.182], ["Mg", "4i", 0.1887, 0, 0.6206], ["Pt", "4i", 0.2917, 0, 0.1762], ["Ga", "4i", 0.35, 0, 0.9514], ["Ga", "4i", 0.4625, 0, 0.6036]], "relaxed_in": "r²SCAN", "starting_structure": "a calculated one from the Alexandria database"}, "ground_state": {"method": "r²SCAN", "program": "dft", "energy_above_hull_meV_per_atom": 51, "magnetic_order": "none"}, "notes_on_the_results": {"notes": ["The plasma frequency is 6.70 eV along b, 6.01 at 10° from c and 4.40 at 10° from the normal to the bc plane, with a root mean square of 5.79. On their own k-mesh, these sums have 0.32 states per eV and atom at the Fermi level.", "The resistivity times λ is 10.1 × 10⁻¹⁶ Ω m² along b, 12.6 at 10° from c and 20.7 at 10° from the normal to the bc plane, with a harmonic mean of 13.2."]}, "run_times": {"this_property": ["r²SCAN single point with band energies, 8 runs (10 atoms, 240 k-points): from 10 s (bands at 134 k-points) to 33 s (bands at 1,189 k-points) on 16 vCPUs, summing to 2.8 min.", "BoltzTraP2, band interpolation and Boltzmann transport, 4 runs (10 atoms, 6 bands): from 18 s (134 irreducible k-points) to 63 s (2,378 irreducible k-points) on 4 vCPUs (AMD EPYC), summing to 2.1 min.", "Together these used 54 vCPU-minutes."]}}